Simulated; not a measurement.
{"formula": "TiMo2B2", "space_group": "P4/mbm", "property": "electric field gradients and quadrupole couplings", "method": {"name": "r²SCAN", "program": "dft", "known_error": "In our tests on 74 crystals, 83 quadrupole couplings of various elements lay typically 10% from the measured ones, and within 25% four times in five, though small ones can be far off."}, "notes": ["The gradients are for atoms at rest. Vzz is the tensor's principal value of largest size. A coupling is the size of eQVzz/h, for the isotope's tabulated quadrupole moment Q (Stone, IAEA, INDC(NDS)-0833, 2021)."], "caution": "Some of these results are doubtful; see the notes after them.", "values": {"sites": {"Ti": {"Vzz_1e21_V_per_m2": -1.62, "asymmetry": 0.0, "isotope": "49Ti", "quadrupole_coupling_size_MHz": 9.67, "highest_NQR_line_MHz": 2.07}, "Mo": {"Vzz_1e21_V_per_m2": -1.52, "asymmetry": 0.06, "isotope": "95Mo", "quadrupole_coupling_size_MHz": 0.806, "highest_NQR_line_MHz": 0.242}, "B": {"Vzz_1e21_V_per_m2": -0.1, "asymmetry": 0.15, "Vzz_axis": "at right angles to c", "isotope": "11B", "quadrupole_coupling_size_MHz": 0.099, "highest_NQR_line_MHz": 0.05}}}, "structure": {"cell": {"a": 5.97, "c": 3.154}, "sites": [["Ti", "2a", 0, 0, 0], ["Mo", "4h", 0.1763, 0.6763, 0.5], ["B", "4g", 0.39, 0.89, 0]], "relaxed_in": "r²SCAN", "starting_structure": "a calculated one, made by putting other elements into a structure from the Materials Project or the Crystallography Open Database and relaxing it with the learned potential PET-OMat"}, "ground_state": {"method": "r²SCAN", "program": "dft", "energy_above_hull_meV_per_atom": 5, "magnetic_order": "none"}, "notes_on_the_results": {"notes": ["Among the atoms of B, Vzz lies along 2 different directions.", "By Löwdin's projections, B's p orbital along the axis of Vzz holds 0.91 electrons, and the two across it 0.87 each on average. These counts move charge from anions to cations, so they compare only between sites with like neighbours, and to about 0.03 electron. In our tests an imbalance of under 0.2 electron followed the gradient poorly.", "At Ti and Mo, a coarser mesh of k-points may change the gradient by up to a quarter, or by 0.04 × 10²¹ V/m² where it is small."]}, "run_times": {"this_property": ["r²SCAN single point with electric field gradients (10 atoms, 3,400 k-points): 10 s on 16 vCPUs (AMD EPYC).", "r²SCAN single point with electric field gradients (10 atoms, 1,620 k-points): 16 s on 4 vCPUs (AMD EPYC).", "r²SCAN single point (10 atoms, 784 k-points): 14 s on 4 vCPUs (AMD EPYC).", "Together these used 4.7 vCPU-minutes."]}}